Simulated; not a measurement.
{"formula": "K4Pa3UTe8", "space_group": "R-3m", "property": "magnetic ground state among collinear orders", "method": {"name": "r²SCAN+rVV10", "program": "dft", "known_error": "On compounds of Ce, Yb and the actinides in our tests, it told rightly whether a magnet has a net moment or is an antiferromagnet in 29 of 41, and gave moments to 30 of 43 that have no magnetic order. Its competing phases and elements may have used any of our builds. Put on one zero, their energies agreed within 0.13 meV per atom in nine of ten, but about one magnetic run in fifty ended in another state."}, "notes": ["The moments are spins alone, and a site's is that within a sphere whose radius is about 0.4 of its atom's shortest bond.", "A label such as Te1 counts that element's sites, in the structure's order.", "The values with spin–orbit coupling rest on a further run, with no atom moved and the spins started along c. All the others leave it out. A small change in an actinide's spin doesn't show that the coupling matters little.", "Few compounds of Pa have been made, so a missing competing phase is likelier than usual.", "A partly filled 5f shell has several states in r²SCAN, and a calculation can end in one that is up to 0.1 eV per atom above the lowest, with another gap and another ranking of the magnetic orders. In our tests, r²SCAN's volumes for metals with moments on uranium, plutonium or americium ran from 6% too small to 15% too large.", "The moments on protactinium and uranium are the spins alone, without the orbital moment, which opposes the spin and is usually as large or larger. The real moments on protactinium and uranium, and their order, may be quite different, and in many such metals they vanish.", "DFT can miss strong correlation in the 5f bands of protactinium and uranium, so the real states at the Fermi level may be quite different.", "r²SCAN+rVV10 can give a metal moments that are too large, or that the real one lacks, and can choose the wrong order."], "caution": "Some of these results are doubtful; see the notes after them.", "values": {"magnetic_order": "antiferromagnetic", "kind_of_order_is_decided_in_this_method": true, "net_moment_μB_per_formula_unit": 0.0, "site_moments_μB": {"Pa": [1.49, -1.49], "U": [2.77, -2.77], "Te1": [0.04, -0.04], "Te2": [0.04, -0.04]}, "with_spin_orbit": {"sizes_of_spin_moments_μB": {"Pa": 1.38, "U": 2.64}}, "without_it_on_the_same_k_points": {"sizes_of_spin_moments_μB": {"Pa": 1.49, "U": 2.77}}, "list_of_orders": [{"order": "the ground state's order (spins opposed in none of the Pa–Pa pairs at 4.44 Å, none of the Pa–U pairs at 4.44 Å and all of the Pa–Pa pairs at 8.70 Å)", "energy_meV_per_magnetic_atom": -2.5}, {"order": "parallel spins", "energy_meV_per_magnetic_atom": 0}, {"order": "Pa opposed to U (spins opposed in none of the Pa–Pa pairs at 4.44 Å, all of the Pa–U pairs at 4.44 Å and none of the Pa–Pa pairs at 8.70 Å)", "energy_meV_per_magnetic_atom": 33}]}, "structure": {"cell": {"a": 8.886, "c": 24.902}, "sites": [["K", "3a", 0, 0, 0], ["K", "9e", 0.5, 0, 0], ["Pa", "9d", 0.5, 0, 0.5], ["U", "3b", 0, 0, 0.5], ["Te", "6c", 0, 0, 0.2402], ["Te", "18h", 0.1659, 0.8341, 0.0933]], "relaxed_in": "r²SCAN+rVV10", "starting_structure": "a calculated one from the Alexandria database"}, "ground_state": {"method": "r²SCAN+rVV10", "program": "dft", "energy_above_hull_meV_per_atom": 8}, "notes_on_the_results": {"notes": ["By their coarse meshes of k-points, the list's energies can be several meV off.", "Spins are parallel out to 7.70 Å, and opposed in all of the Pa–Pa pairs at 8.69 Å and in all of the Pa–U pairs at 8.69 Å. The spins form alternating (001) layers, 8.3 Å apart.", "This is the lowest state found from nine collinear starts. The list's distances and energies, per Pa or U atom, are from rougher runs with fewer k-points, on the structure relaxed from parallel spins. With the two compared states relaxed and with the full k-points, this state lies 18.7 meV per Pa or U atom below parallel spins. The list leaves out further states, from +33 up.", "The ground state's bands, in r²SCAN+rVV10, touch or overlap only slightly, and that functional can close a real gap.", "Spin–orbit coupling takes the ground state's density of states at the Fermi level from 0.16 to 0.27 per eV per atom."]}}